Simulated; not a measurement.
{"material": "Hf0.5Zr0.5O2 with Be on 3.12% of the cation sites and compensating vacancies on 1.56% of the O sites, stress-free", "series": ["Hf0.5Zr0.5O2 with 1 X on cation sites and 1 anion vacancy, in a cell of 32 formula units, stress-free: the element X changes", "Fluorite oxides with 1 Be on cation sites and 1 anion vacancy, in a cell of 32 formula units, stress-free: the host changes", "Hf0.5Zr0.5O2 with n Be on cation sites and n anion vacancies, in a cell of 32 formula units, stress-free: the number n changes"], "method": "Plane-wave PAW DFT in our DFT code, with static nuclei, in a neutral periodic cell of 32 formula units, Zr16Hf15BeO63. Structures were searched with the learned potential PET-MAD, which also proposed the steps, and relaxed on r²SCAN+rVV10's forces at the k-point (¼, ¼, ¼). Values in r²SCAN, PBEsol and LDA are each relaxed again in that functional, on its own lattice, and HSE06's are single points on the r²SCAN+rVV10 structures. Energies, gaps and charges are taken on four k-points that include Γ, after a search for lower electronic states, which also tries spin in the main method, and in the others if the gap is narrow. A gap is between the last filled and the first empty level there, a defect's included. The smooth cutoff is centred at 570 eV, or 510 eV in HSE06. The cell's edges are free and its angles held. The polar phase's long axis is a, its polar and spacer layers alternate along b, and its polar axis is c. Space groups are those of the pure oxides. The starting state was tested for a plateau by relaxing its atoms further, towards 0.001 eV/Å, and then its cell if they moved, and any fall of over 0.5 meV per formula unit was kept. The reversed states and any minimum on a route weren't tested so. The cations are in one fixed quasi-random arrangement. Coordinations are Hoppe's effective ones, with their weighted bond lengths. The dopants' and vacancies' sites aren't searched again in the reversed state, so it can differ in energy. Uniform reversal is a climbing elastic band on which the rows of anions along c are held in step, as is the ions' net shift along a and b. The atoms are otherwise free. A barrier is its top over the starting state. That top wasn't tested for a second unstable direction, so a lower way may lie beside it. The polarisation is half the charge that a reversal moves along c, by Berry phases. Those phases, and the images' and the reversed state's energies, are at (¼, ¼, ¼). The steepest slope is the field along c at which the band's own path would run downhill throughout. Nothing is relaxed in a field, so it only estimates the intrinsic coercive field. Real films switch by nuclei and moving walls, at lower fields. The free path holds no atoms, and its barrier depends on the cell's size. It was searched with PET-MAD, on which its way between the saddles rests. The other methods have only the saddle that is highest in the main one.", "known_errors": ["The checks against measurements give mean differences, for r²SCAN+rVV10 unless another method is named. Our marks were set beforehand. A value's is in brackets, and changes between compositions or stresses have to be within 50% of their size, with 80% going the right way.", "The polarisation by the tetragonal route, against spontaneous ones inferred from Y-doped HfO2 films: 12% off on 3 values (mark 20%). This met our marks.", "That polarisation, against √3 times the remanent one of (111) HfO2 films with Ce, Y or Zr: 2.1 times as large on 5 values (mark 20%); the changes are 46% off; 2 of 2 go the right way. This missed our marks. A remanent value counts only the part of a film that is polar and switches.", "The steepest slope of a uniform reversal's energy against its polarisation, on the route where it's least, against the coercive fields along c of (111) HfO2 films with Ce, Y or Zr: 7.7 times as large on 5 values (mark 50%). This missed our marks. Films switch by nuclei and moving walls.", "Barriers have no measured values. Other dopants weren't checked, nor the effects of vacancies or strain.", "VASP's r²SCAN+rVV10 differs by 4% on 22 barriers (of 74 meV per formula unit on average).", "In undoped crystals, on 24 barriers (of 106 meV per formula unit on average), the differences from the RPA are 5% for r²SCAN+rVV10, 7% for r²SCAN, 5% for PBEsol, 9% for LDA and 12% for HSE06.", "The free path is searched twice, the second time harder, and the lower sound one is kept. ", "Our DFT code warns that the Berry phases' mesh is coarse, but 2×2×4 k-points changed 15 polarisations by 0.3% at most.", "Another quasi-random arrangement of the dopants changed 48 uniform barriers by 11% on average, and 37 meV per formula unit at most."], "starting_state": {"r²SCAN+rVV10": {"a_b_c_A": [5.244, 5.038, 5.08], "volume_per_cation_site_A3": 33.56, "by_element": {"Be": {"coordination": 3.0, "bond_A": 1.565, "bader_charge_e": 1.76}, "Hf": {"coordination": 6.7, "bond_A": 2.127, "bader_charge_e": 2.73}, "Zr": {"coordination": 6.6, "bond_A": 2.142, "bader_charge_e": 2.69}, "O": {"coordination": 3.2, "bond_A": 2.105, "bader_charge_e": -1.36}}, "mean_anion_shifts_from_fluorite_A": {"tetragonal_along_a": 0.346, "polar_along_c": 0.235, "antipolar_along_c": 0.273}}, "gap_eV": {"r²SCAN+rVV10": 4.26, "HSE06": 5.44}}, "uniform_reversal": {"by the tetragonal structure": {"motion": "The threefold oxygens go back through their fluorite sites, and the same layers end polar.", "barrier_meV_per_formula_unit": {"r²SCAN+rVV10": 40.6, "r²SCAN": 40.7, "PBEsol": 38.6, "LDA": 34.9, "HSE06": 40.6}, "polarisation_uC_per_cm2": {"r²SCAN+rVV10": 47.0, "r²SCAN": 45.2, "PBEsol": 47.6, "LDA": 49.5}, "steepest_slope_as_a_field_there_and_back_MV_per_cm": {"r²SCAN+rVV10": [13.0, 10.3], "r²SCAN": [13.3, 9.7], "PBEsol": [13.4, 9.7], "LDA": [12.3, 9.3]}, "reversed_state's_energy_meV_per_formula_unit": {"r²SCAN+rVV10": 16.9, "r²SCAN": 18.1, "PBEsol": 15.9, "LDA": 15.5}, "r²SCAN+rVV10": {"tetragonal_minimum": "yes", "anions'_mean_travel_against_the_cations_A": 0.501, "effective_charge_of_an_anion_over_that_travel_e": -1.99, "images": {"charge_switched_uC_per_cm2": [0.0, 6.3, 13.7, 21.6, 27.5, 35.3, 44.3, 53.8, 64.2, 71.6, 80.5, 87.0, 94.0], "energy_meV_per_formula_unit": [0.0, 8.7, 28.3, 38.6, 34.8, 24.3, 17.8, 25.3, 37.3, 40.6, 36.4, 24.2, 16.9], "largest_force_left_eV_per_A": 0.05}}, "top": {"r²SCAN+rVV10": {"a_b_c_A": [5.231, 5.058, 5.076], "volume_per_cation_site_A3": 33.57, "by_element": {"Be": {"coordination": 3.9, "bond_A": 1.697, "bader_charge_e": 1.77}, "Hf": {"coordination": 6.3, "bond_A": 2.118, "bader_charge_e": 2.73}, "Zr": {"coordination": 6.2, "bond_A": 2.13, "bader_charge_e": 2.69}, "O": {"coordination": 3.1, "bond_A": 2.103, "bader_charge_e": -1.36}}, "mean_anion_shifts_from_fluorite_A": {"tetragonal_along_a": 0.32, "polar_along_c": -0.146, "antipolar_along_c": -0.12}}, "gap_eV": {"r²SCAN+rVV10": 4.23, "HSE06": 5.38}}}, "with the layers changing roles": {"motion": "The spacer layers turn polar as the polar ones turn into spacers. Halfway is the Pbcn structure, or the tetragonal one where the antipolar shift vanishes.", "barrier_meV_per_formula_unit": {"r²SCAN+rVV10": 108.1, "r²SCAN": 72.1, "PBEsol": 103.6, "HSE06": 52.8}, "HSE06_along_the_band": {"about": "The r²SCAN+rVV10 top is image 6, where the start is 0. HSE06 was run on each inner image whose r²SCAN+rVV10 energy over the start is positive and exceeds 80% of HSE06's at that top, and its highest counts as its top. Its own path wasn't relaxed.", "energy_by_image_meV_per_formula_unit": {"2": 33.4, "3": 50.8, "4": 52.3, "5": 47.0, "6": 52.8, "7": 33.4, "8": 42.6, "9": 49.7, "10": 34.9}}, "another_way": "In r²SCAN+rVV10 this band keeps an antipolar shift halfway, as the Pbcn structure does. A second band to the same state, begun by the tetragonal structure, has a barrier of 49.3 meV per formula unit. So this route's other values aren't for the lowest way to that state.", "polarisation_uC_per_cm2": {"r²SCAN+rVV10": 47.5, "r²SCAN": 45.5, "PBEsol": 47.9, "LDA": 50.1}, "reversed_state's_energy_meV_per_formula_unit": {"r²SCAN+rVV10": 4.1, "r²SCAN": 4.3, "PBEsol": 5.3, "LDA": 6.0}, "no_field": "In r²SCAN+rVV10, r²SCAN, PBEsol and LDA the band takes another way, or is too irregular for one.", "antipolar_shift_near_halfway_A": {"r²SCAN+rVV10": 0.34, "r²SCAN": 0.39, "PBEsol": 0.37, "LDA": 0.01}, "r²SCAN+rVV10": {"anions'_mean_travel_against_the_cations_A": 0.502, "effective_charge_of_an_anion_over_that_travel_e": -2.01, "images": {"charge_switched_uC_per_cm2": [0.0, 10.0, 21.1, 31.3, 39.3, 45.8, 46.8, 46.7, 51.0, 63.9, 74.0, 84.8, 95.0], "energy_meV_per_formula_unit": [0.0, 14.6, 51.6, 81.9, 95.1, 99.8, 108.2, 92.3, 92.9, 81.0, 52.7, 18.2, 4.1], "largest_force_left_eV_per_A": 0.05}}, "top": {"r²SCAN+rVV10": {"a_b_c_A": [5.624, 4.978, 5.174], "volume_per_cation_site_A3": 36.22, "by_element": {"Be": {"coordination": 2.3, "bond_A": 1.604, "bader_charge_e": 1.77}, "Hf": {"coordination": 5.7, "bond_A": 2.077, "bader_charge_e": 2.73}, "Zr": {"coordination": 5.7, "bond_A": 2.09, "bader_charge_e": 2.7}, "O": {"coordination": 2.8, "bond_A": 2.068, "bader_charge_e": -1.36}}, "mean_anion_shifts_from_fluorite_A": {"tetragonal_along_a": 0.543, "polar_along_c": -0.011, "antipolar_along_c": 0.351}}, "gap_eV": {"r²SCAN+rVV10": 4.39, "HSE06": 5.58}}}, "across the cation planes": {"motion": "The threefold oxygens go on through a plane of cations, by the Pbcm structure. That moves charge the opposite way to the other two routes.", "barrier_meV_per_formula_unit": {"r²SCAN+rVV10": 143.0, "r²SCAN": 155.0, "PBEsol": 144.7, "LDA": 141.6, "HSE06": 172.3}, "polarisation_uC_per_cm2": {"r²SCAN+rVV10": 71.3, "r²SCAN": 72.4, "PBEsol": 71.0, "LDA": 70.9}, "steepest_slope_as_a_field_there_and_back_MV_per_cm": {"r²SCAN+rVV10": [14.4, 14.4], "r²SCAN": [15.3, 15.3], "PBEsol": [15.0, 15.1], "LDA": [15.1, 15.2]}, "reversed_state's_energy_meV_per_formula_unit": {"r²SCAN+rVV10": 1.0, "r²SCAN": 1.0, "PBEsol": 0.8, "LDA": 0.7}, "r²SCAN+rVV10": {"anions'_mean_travel_against_the_cations_A": 0.779, "effective_charge_of_an_anion_over_that_travel_e": -1.95, "images": {"charge_switched_uC_per_cm2": [0.0, 4.4, 13.2, 28.1, 48.3, 71.5, 94.2, 113.9, 128.7, 138.0, 142.5], "energy_meV_per_formula_unit": [0.0, 10.6, 20.0, 54.1, 112.0, 142.8, 113.5, 57.5, 22.7, 12.6, 1.0], "largest_force_left_eV_per_A": 0.04}}, "top": {"r²SCAN+rVV10": {"a_b_c_A": [5.276, 4.989, 4.982], "volume_per_cation_site_A3": 32.78, "by_element": {"Be": {"coordination": 3.0, "bond_A": 1.57, "bader_charge_e": 1.76}, "Hf": {"coordination": 6.1, "bond_A": 2.111, "bader_charge_e": 2.72}, "Zr": {"coordination": 6.1, "bond_A": 2.123, "bader_charge_e": 2.67}, "O": {"coordination": 2.9, "bond_A": 2.08, "bader_charge_e": -1.35}}, "mean_anion_shifts_from_fluorite_A": {"tetragonal_along_a": 0.353, "polar_along_c": 0.614, "antipolar_along_c": 0.613}}, "gap_eV": {"r²SCAN+rVV10": 3.98, "HSE06": 5.12}}}}, "easiest_uniform_route": {"r²SCAN+rVV10": "by the tetragonal structure", "r²SCAN": "by the tetragonal structure", "PBEsol": "by the tetragonal structure", "HSE06": "by the tetragonal structure", "note": "r²SCAN+rVV10 counts the second band with the layers changing roles. The other methods have only the first bands."}, "lowest_free_path_found": {"search": "PET-MAD relaxed 14 paths, towards 3 reversed states. The one that was kept, by its r²SCAN+rVV10 top, began as the route by the tetragonal structure, taken as a moving front. It has 4 high summits in PET-MAD, of which r²SCAN+rVV10 refined 1. No path began from the second, lower band with the layers changing roles, which might have led to a lower one.", "barrier_meV_per_formula_unit": {"r²SCAN+rVV10": 29.6, "r²SCAN": 30.0, "PBEsol": 27.9, "LDA": 25.0, "HSE06": 30.6}, "r²SCAN+rVV10": {"barrier_eV_per_cell": 0.95, "barrier_over_the_lowest_uniform_one": 0.73, "rows_of_oxygen_at_the_top": {"under a fifth of the way": 0, "on their way": 6, "over four fifths of the way": 2}}, "top": {"r²SCAN+rVV10": {"a_b_c_A": [5.222, 5.054, 5.078], "volume_per_cation_site_A3": 33.5, "by_element": {"Be": {"coordination": 3.9, "bond_A": 1.687, "bader_charge_e": 1.77}, "Hf": {"coordination": 6.4, "bond_A": 2.119, "bader_charge_e": 2.73}, "Zr": {"coordination": 6.4, "bond_A": 2.136, "bader_charge_e": 2.69}, "O": {"coordination": 3.1, "bond_A": 2.107, "bader_charge_e": -1.36}}, "mean_anion_shifts_from_fluorite_A": {"tetragonal_along_a": 0.313, "polar_along_c": -0.133, "antipolar_along_c": -0.113}}, "gap_eV": {"r²SCAN+rVV10": 4.37, "HSE06": 5.52}}}, "changes": {"from": "Hf0.5Zr0.5O2, stress-free", "the barrier to uniform reversal by the tetragonal structure, in meV per formula unit": {"r²SCAN+rVV10": -21.6, "r²SCAN": -20.4, "PBEsol": -20.6, "LDA": -22.0, "HSE06": -18.8, "methods_agree_on_the_sign": "yes"}, "the barrier to uniform reversal with the layers changing roles, in meV per formula unit": {"r²SCAN+rVV10": 9.8, "r²SCAN": 2.0, "PBEsol": 6.3, "HSE06": -1.5, "methods_agree_on_the_sign": "too close to tell among these, but there is no value in LDA"}, "the barrier to uniform reversal across the cation planes, in meV per formula unit": {"r²SCAN+rVV10": -5.2, "r²SCAN": -6.8, "PBEsol": -7.7, "LDA": -6.7, "HSE06": -9.2, "methods_agree_on_the_sign": "yes"}, "the barrier on the lowest free path found, in meV per formula unit": {"methods_agree_on_the_sign": "yes", "note": "The two paths lead to different reversed states, by different routes, which the methods can rank differently."}, "the polarisation that reverses by the tetragonal structure, in μC/cm²": {"r²SCAN+rVV10": -6.8, "r²SCAN": -6.8, "PBEsol": -6.9, "LDA": -7.2, "methods_agree_on_the_sign": "yes"}, "the polarisation that reverses across the cation planes, in μC/cm²": {"r²SCAN+rVV10": 4.0, "r²SCAN": 3.9, "PBEsol": 4.0, "LDA": 4.2, "methods_agree_on_the_sign": "yes"}}, "r²SCAN+rVV10_structure_at_the_top_by_the_tetragonal_structure": {"cell_A": [[10.461, 0.0, 0.0], [0.0, 10.116, 0.0], [0.0, 0.0, 10.152]], "fractional_positions": {"Be": "0.0493 0.0377 0.0723", "Hf": "0.9847 0.0077 0.5313; 0.0081 0.2269 0.7915; 0.9962 0.4926 0.5137; 0.0032 0.7605 0.2536; 0.2317 0.2427 0.5337; 0.2368 0.7480 0.5177; 0.5093 0.2514 0.2773; 0.5031 0.2523 0.7740; 0.4876 0.5092 0.0321; 0.4872 0.5070 0.5228; 0.5114 0.7442 0.2804; 0.7404 0.0126 0.7656; 0.7410 0.2416 0.0139; 0.7383 0.2475 0.5208; 0.7399 0.7372 0.0295", "Zr": "0.0088 0.2375 0.2723; 0.9943 0.4967 0.0199; 0.0171 0.7302 0.7574; 0.2636 0.0053 0.2787; 0.2607 0.0014 0.7799; 0.2478 0.2481 0.0253; 0.2510 0.5095 0.2761; 0.2603 0.5035 0.7797; 0.2386 0.7579 0.0225; 0.4975 0.0035 0.0281; 0.4896 0.0085 0.5248; 0.5124 0.7442 0.7757; 0.7672 0.9980 0.2677; 0.7619 0.4975 0.2696; 0.7600 0.5040 0.7670; 0.7514 0.7460 0.5205", "O": "0.1572 0.1291 0.1607; 0.1052 0.1132 0.4080; 0.1332 0.1090 0.6616; 0.0999 0.1060 0.9257; 0.0888 0.3646 0.1267; 0.1625 0.3636 0.3825; 0.0718 0.3449 0.6224; 0.1626 0.3492 0.8683; 0.1402 0.6313 0.1441; 0.0999 0.6197 0.3926; 0.1453 0.6122 0.6441; 0.1084 0.6056 0.8918; 0.0823 0.8839 0.1112; 0.1677 0.8528 0.3576; 0.0820 0.8513 0.6056; 0.1565 0.8499 0.8562; 0.4037 0.1420 0.1459; 0.3537 0.1442 0.3992; 0.3860 0.1401 0.6483; 0.3546 0.1376 0.8958; 0.3315 0.4032 0.1236; 0.4150 0.4008 0.3697; 0.3283 0.3946 0.6233; 0.4120 0.3939 0.8804; 0.3924 0.6475 0.1453; 0.3543 0.6402 0.3934; 0.3952 0.6412 0.6437; 0.3563 0.6396 0.8954; 0.3337 0.9048 0.1167; 0.4172 0.8956 0.3721; 0.3295 0.8973 0.6177; 0.4160 0.8921 0.8746; 0.6550 0.1135 0.1410; 0.6034 0.1192 0.3948; 0.6341 0.1283 0.6440; 0.5981 0.1189 0.8911; 0.5834 0.3590 0.1213; 0.6621 0.3604 0.3735; 0.5795 0.3692 0.6268; 0.6648 0.3578 0.8681; 0.6380 0.6128 0.1521; 0.6054 0.6187 0.4042; 0.6473 0.6295 0.6510; 0.6069 0.6152 0.9014; 0.5864 0.8580 0.1303; 0.6637 0.8640 0.3833; 0.5902 0.8794 0.6416; 0.6790 0.8672 0.8877; 0.9196 0.1059 0.1523; 0.8547 0.1350 0.4014; 0.8826 0.1377 0.6516; 0.8479 0.1264 0.8926; 0.8376 0.3761 0.1192; 0.9146 0.3906 0.3634; 0.8243 0.4017 0.6059; 0.9127 0.3919 0.8647; 0.8924 0.6196 0.1386; 0.8514 0.6368 0.3860; 0.8993 0.6276 0.6340; 0.8599 0.6556 0.8841; 0.8380 0.8579 0.1448; 0.9150 0.8909 0.3830; 0.8455 0.8850 0.6490"}}, "notes_on_the_results": {"doubts": ["In LDA the band with the layers changing roles settled on another way than in r²SCAN+rVV10, so its top (43.0 meV per formula unit) isn't counted as this route's barrier."]}, "run_times": ["tighter r²SCAN+rVV10 relaxations of the phases in our DFT code, 5 runs (95 atoms): 58 to 129 s each on 8 vCPUs (AMD EPYC, Intel Xeon).", "one route's r²SCAN+rVV10 relaxations and elastic bands in our DFT code, with starts and steps from PET-MAD, 5 runs (95 atoms): 849 to 2,248 s each on 8 vCPUs (AMD EPYC, Intel Xeon).", "a search for paths with PET-MAD, and its r²SCAN+rVV10 saddles in our DFT code, 2 runs (95 atoms): 1,470 to 1,888 s each on 16 vCPUs (AMD EPYC).", "r²SCAN+rVV10 single points in our DFT code, with a search for lower electronic states and Bader charges (95 atoms): 1,054 s on 16 vCPUs (AMD EPYC).", "the phases, bands and saddle relaxed again in r²SCAN, in our DFT code, with steps from PET-MAD (95 atoms): 3,885 s on 8 vCPUs (AMD EPYC).", "tighter r²SCAN relaxations of the phases in our DFT code (95 atoms): 593 s on 8 vCPUs (Intel Xeon).", "r²SCAN single points in our DFT code, with a search for lower electronic states (95 atoms): 620 s on 16 vCPUs (AMD EPYC).", "the phases, bands and saddle relaxed again in PBEsol, in our DFT code, with steps from PET-MAD (95 atoms): 1,679 s on 8 vCPUs (AMD EPYC).", "tighter PBEsol relaxations of the phases in our DFT code (95 atoms): 227 s on 8 vCPUs (AMD EPYC).", "PBEsol single points in our DFT code, with a search for lower electronic states (95 atoms): 138 s on 16 vCPUs (AMD EPYC).", "the phases, bands and saddle relaxed again in LDA, in our DFT code, with steps from PET-MAD (95 atoms): 2,590 s on 8 vCPUs (AMD EPYC).", "tighter LDA relaxations of the phases in our DFT code (95 atoms): 321 s on 8 vCPUs (Intel Xeon).", "LDA single points in our DFT code, with a search for lower electronic states (95 atoms): 110 s on 16 vCPUs (AMD EPYC).", "HSE06 single points in our DFT code, with a search for lower electronic states (95 atoms): 79 s on one H200.", "r²SCAN+rVV10 single points in our DFT code, with a search for lower electronic states and Berry phases (95 atoms): 1,346 s on 16 vCPUs (AMD EPYC).", "r²SCAN single points in our DFT code, with a search for lower electronic states and Berry phases (95 atoms): 1,486 s on 16 vCPUs (AMD EPYC).", "PBEsol single points in our DFT code, with a search for lower electronic states and Berry phases (95 atoms): 409 s on 16 vCPUs (AMD EPYC).", "LDA single points in our DFT code, with a search for lower electronic states and Berry phases (95 atoms): 304 s on 16 vCPUs (Intel Xeon).", "r²SCAN+rVV10 single points in our DFT code, with a search for lower electronic states (95 atoms): 154 s on 16 vCPUs (Intel Xeon).", "HSE06 single points in our DFT code, with a search for lower electronic states (95 atoms): 75 s on one H100."]}